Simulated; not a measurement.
{"formula": "Ca2SiO4", "space_group": "Pnma", "property": "band gap", "method": {"name": "HSE06, without phonons or spin–orbit coupling, but for the values that name the coupling", "program": "dft"}, "caution": "The crystal's structure or ground state is in some doubt; see the notes after the results.", "values": {"band_gap_eV": 6.19, "gap_type": "direct", "valence_top_at": "Γ", "conduction_bottom_at": "Γ", "least_direct_gap_eV": 6.19, "band_gap_with_spin_orbit_eV": 6.19}, "structure": {"cell": {"a": 9.697, "b": 7.016, "c": 5.345}, "sites": [["Ca", "4a", 0, 0, 0], ["Ca", "4c", 0.1509, 0.25, 0.4906], ["Si", "4c", 0.3211, 0.25, 0.9918], ["O", "4c", 0.1527, 0.25, 0.9493], ["O", "4c", 0.3653, 0.25, 0.2894], ["O", "8d", 0.1181, 0.561, 0.3562]], "relaxed_in": "r²SCAN", "starting_structure": "a calculated one from the Materials Project"}, "ground_state": {"method": "r²SCAN", "program": "dft", "energy_above_hull_meV_per_atom": 40, "band_gap_eV": 5.21, "magnetic_order": "none"}, "notes_on_the_results": {"notes": ["Spin–orbit coupling doesn't change the gap in r²SCAN on this structure, and so is taken not to change HSE06's.", "The remaining notes are on the crystal's structure and ground state.", "The crystal's relaxation began in space group P2_1/c with 28 atoms in the primitive cell, and ended within 0.03 Å of the higher symmetry of space group Pnma.", "The crystal lies 40 meV per atom above another structure of this formula, a measured one (COD 9014595) in space group Pnma too but with its atoms arranged differently."], "on_the_method": {"known_error": "In our tests on 19 crystals other than halides to which it gave over 6 eV, HSE06 missed the measured gap, mostly an edge of absorption, by 0.65 eV on average, and was usually too narrow."}}, "run_times": {"this_property": ["HSE06 single point with band energies (28 atoms, 18 k-points, bands at 6 k-points): 20 s on 16 vCPUs (AMD EPYC).", "r²SCAN+SOC single point with band energies (28 atoms, 32 k-points, with a search for the band edges over many further k-points): 22 s on 16 vCPUs (AMD EPYC).", "Together these used 11 vCPU-minutes.", "Of these, the runs added for a study of the band edges with spin–orbit coupling (methods run: r²SCAN+SOC) used 5.9 vCPU-minutes.", "A calculation may also rest on runs that weren't added for it."]}}